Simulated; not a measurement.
{"formula": "PtV2Se6", "space_group": "C2/m", "property": "relaxed structure and formation energy", "method": {"name": "r²SCAN+rVV10", "program": "dft", "known_error": "On layered crystals in our tests, it missed measured formation enthalpies by 0.08 eV per atom and volumes by 1.9% on average. Its competing phases and elements may have used any of our builds. Put on one zero, their energies agreed within 0.13 meV per atom in nine of ten, but about one magnetic run in fifty ended in another state."}, "notes": ["A learned potential took the relaxation's first steps, and DFT finished it. No distortion of lower symmetry was looked for, except any that an order of spins or orbitals brings, so the crystal may be unstable against one.", "The values with spin–orbit coupling rest on a further run, with no atom moved and the spins started along c. All the others leave it out.", "The hull is built from a list of measured and predicted phases of these elements, in the same method. Most of those were relaxed by a learned potential and then loosely by DFT, which in a few left the potential's cell as it was.", "In our tests the cohesive energies of 22 transition metals missed by 0.4 eV per atom on average, and a compound carries its elements' errors in proportion.", "The states at the Fermi level are averaged over about 0.1 eV.", "A label such as Se1 counts that element's sites, in the structure's order.", "The formation energy is relative to fcc Pt, bcc V and trigonal Se.", "Our list of phases has no other structure of this formula, so none was compared.", "Without a U, r²SCAN+rVV10 can turn an insulating sulfide or selenide with moments into a metal, as r²SCAN did GaV₄S₈ in our tests, though most such metals had no gap in HSE06 either.", "r²SCAN+rVV10 can give a metal moments that are too large, or that the real one lacks, and can choose the wrong order."], "values": {"formation_energy_eV_per_atom": -0.692, "energy_above_hull_meV_per_atom": 27, "cohesive_energy_eV_per_atom": 4.27, "band_gap_eV": 0.0, "states_at_fermi_level_per_eV_per_atom": 0.34, "unenhanced_sommerfeld_coefficient_mJ_per_K2_per_mol_of_atoms": 0.81, "density_g_per_cm3": 6.84, "volume_Å3_per_atom": 20.8, "magnetic_order": "antiferromagnetic", "kind_of_order_is_decided_in_this_method": true, "net_moment_μB_per_formula_unit": 0.0, "formation_energy_with_spin_orbit_eV_per_atom": -0.69, "band_gap_with_spin_orbit_eV": 0.0, "states_at_fermi_level_with_spin_orbit_per_eV_per_atom": 0.35, "dimensions_of_bonding": 2, "is_polar": false, "nearest_neighbours_Å": {"V–Se": 2.44, "Pt–Se": 2.5}, "neighbours": {"Pt": "6 Se at 2.50 Å [PtSe₆ octahedron, angles 84 to 96°]", "V": "6 Se at 2.44 to 2.57 Å and 2 V at 3.15 Å [VSe₆ octahedron, angles 82 to 101°]", "Se1": "1 Pt at 2.50 Å and 2 V at 2.53 Å", "Se2": "3 V (1 at 2.44 and 2 at 2.49 Å)", "Se3": "2 Pt at 2.50 Å and 1 V at 2.57 Å"}, "shortest_distances_of_other_pairs_Å": {"Pt–Pt": 3.51, "Pt–V": 3.78}, "lowest_mixture_of_other_formulas": [{"formula": "V5Se8", "space_group": "C2/m", "share_of_atoms": 0.498, "formation_energy_eV_per_atom": -0.987, "structure_is_from": "the Materials Project"}, {"formula": "PtSe2", "space_group": "P-3m1", "share_of_atoms": 0.333, "formation_energy_eV_per_atom": -0.443, "structure_is_from": "the Materials Project"}, {"formula": "V2Se9", "space_group": "C2/c", "share_of_atoms": 0.169, "formation_energy_eV_per_atom": -0.471, "structure_is_from": "the Materials Project"}], "energy_above_that_mixture_meV_per_atom": 27}, "structure": {"cell": {"a": 13.01, "b": 3.507, "c": 8.469, "beta": 104.3}, "sites": [["Pt", "2a", 0, 0, 0], ["V", "4i", 0.318, 0, 0.6424], ["Se", "4i", 0.0371, 0, 0.3046], ["Se", "4i", 0.3179, 0, 0.3544], ["Se", "4i", 0.3592, 0, 0.9557]], "relaxed_in": "r²SCAN+rVV10", "before_relaxation": {"source": "a calculated one from the Alexandria database", "space_group": "C2/m", "cell": {"a": 13.852, "b": 3.482, "c": 8.75, "beta": 107.94}, "sites": [["Pt", "2a", 0, 0, 0], ["V", "4i", 0.317, 0, 0.641], ["Se", "4i", 0.0424, 0, 0.3029], ["Se", "4i", 0.3135, 0, 0.3588], ["Se", "4i", 0.3622, 0, 0.949]]}}, "notes_on_the_results": {"notes": ["Through its 6 Se, Pt shares edges with 2 Pt and 4 V. Through its 6 Se, V shares edges with 2 Pt and 4 V.", "The strongest bonds, judged by their lengths, form layers, and the shortest contact between those is Se–Se at 3.46 Å."]}, "run_times": {"relaxation_and_ground_state": ["The learned potential PET-OMat, first guess at the structure, which DFT may not use (9 atoms): 9 s on 4 vCPUs (Intel Xeon).", "r²SCAN+rVV10 single point, 2 runs (9 atoms): 9 s (60 k-points, spin-polarised) and 9 s (200 k-points, light settings) on 4 vCPUs (AMD EPYC).", "r²SCAN+rVV10 single point, 23 runs (spin-polarised, light settings): from 8 s (9 atoms, 192 k-points) to 65 s (36 atoms, 60 k-points) on 16 vCPUs, summing to 7.3 min.", "r²SCAN+rVV10 relaxation, 6 runs (spin-polarised): from 33 s (9 atoms, 240 k-points, 8 steps) to 85 s (18 atoms, 108 k-points, 8 steps) on 16 vCPUs (AMD EPYC), summing to 5.3 min.", "r²SCAN+rVV10 single point with band energies (18 atoms, 300 k-points, bands at 177 k-points, spin-polarised): 1.7 min on 16 vCPUs (AMD EPYC).", "r²SCAN+rVV10 single point with density of states (18 atoms, 100 k-points, 800-point k-mesh for the density of states, spin-polarised): 69 s on 16 vCPUs (AMD EPYC).", "r²SCAN+rVV10+SOC single point with density of states (18 atoms, 100 k-points, 800-point k-mesh for the density of states): 3.8 min on 16 vCPUs (AMD EPYC).", "Together these used 5.2 vCPU-hours."]}}